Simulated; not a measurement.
{"material": "Sr₀.₅Pb₀.₅SnO₃/KTaO₃ on KTaO₃(001)", "family": "junctions of perovskite oxides", "design": {"substrate": "KTaO3", "face": "001", "first": "Sr0.5Pb0.5SnO3", "second": "KTaO3"}, "junction": "Sr₀.₅Pb₀.₅SnO₃/KTaO₃ on KTaO₃(001)", "structure": "perovskite", "substrate": "KTaO₃", "face": "(001)", "method": {"program": "dft", "version": "0.2.0 for most permittivities and relaxations of superlattices", "settings": "PAW at 520 eV. Each layer is relaxed in r²SCAN as a strained bulk crystal. Its band edges are those of a dielectric-dependent hybrid, which is PBE0 with its share of exact exchange set once to the inverse of the layer's electronic permittivity in r²SCAN. r²SCAN adds the shifts from a finer k-mesh and from spin–orbit coupling. The potentials at the atoms of an r²SCAN superlattice line up the two layers, whose middles are held while the interfaces relax, and the barriers are the mean of its two interfaces'."}, "check_against_measurements": {"summary": "The barrier for holes was compared with five measured junctions (Schafranek et al., 2011; Treske et al., 2015; Baniecki et al., 2017; Kim et al., 2019; Hoffmann et al., 2026), which are too few for a verdict. Two of the five are photoemission values that their authors think 0.3 and 0.4 eV too small, and two more junctions were left out since laboratories disagree. Its mean error was 0.58 eV in a value, more than the measured values' mean size of 0.34 eV, and 0.43 eV in a change between two junctions, which beats predicting no change (0.73 eV) only through one of the five. Two barriers calculated as 1.1 eV were measured as 0.16 and 0.30 eV, and one calculated as −0.54 eV as 0.15 eV. HSE06, which hadn't been chosen beforehand, did better on the same five, with 0.37 eV in a value and 0.16 eV in a change. The barrier for electrons did worse than predicting no change, with a mean error of 1.2 eV on six junctions, whose values were derived from valence offsets and gaps, or from tunnelling fits that their authors call underestimates (Kim et al., 2017 and 2019; Cho et al., 2021). Alloys and the gaps are unchecked.", "properties": {"barrier for holes": {"bar": "missed, with too few cases, an error in a change of 0.43 eV, against a bar of 0.35 and 0.73 for predicting no change, and an error in a value of 0.58 eV, against a bar of 0.17", "least_change_taken_as_resolved": "0.75 eV"}}, "failed": {"barrier for electrons": "an error in a change of 0.83 eV, against a bar of 0.13 and 0.27 for predicting no change"}}, "warnings": "An alloy is one small ordered cell, the interfaces are undoped, and the atoms don't vibrate. Whether a layer could be grown, or would relax its strain, separate or take another structure, is untested. Each bulk layer keeps a centre of inversion, so a ferroelectric is calculated unpolarised. The superlattice's free planes can polarise. In five junctions with a titanate, barring their moves in the plane changed the r²SCAN line-up by up to 0.05 eV. Relaxed in the DFT code's r²SCAN, eleven alloys' lattice constants lay from 0.1% below to 0.8% above the interpolated ones, so an alloy's strains can be out by that much. Two B cations in equal amounts are in rock-salt order, whose gap may be far from a random alloy's. The layers share an AO plane at one interface and a BO₂ plane at the other, and the barriers are the mean of the two. Those planes leave no charge even where the cations' valences differ, so any electron gas is left out.", "definitions": "The barrier for electrons is the second layer's conduction edge less the first's, and that for holes is the first's valence edge less the second's. Of the four methods, the last is the result, and the only one that the check against measurements speaks of. The substrate only sets the lattice in the plane. Strain is positive under tension, against a lattice that in an alloy is interpolated linearly between calculated ones.", "barriers_from_the_first_layer_into_the_second_eV": {"r²SCAN": {"electrons": -0.331, "holes": 0.621}, "HSE06": {"electrons": -0.205, "holes": 0.797}, "dielectric-dependent hybrid": {"electrons": -0.201, "holes": 0.731}, "that hybrid with spin–orbit coupling": {"electrons": -0.337, "holes": 0.739}}, "calculated_alignment": "staggered (type II)", "layers": [{"material": "Sr₀.₅Pb₀.₅SnO₃", "is_an_ordered_model_of_an_alloy": true, "strains_along_the_cell_vectors_in_the_plane_percent": [-1.71, -1.71], "principal_strains_in_the_plane_percent": [-1.71, -1.71], "strain_along_the_growth_percent": 1.72, "mean_bonds_A": {"Sn–O": 2.054}, "mean_B_O_B_angles_degrees": {"in the plane": 156.8, "across the plane": 162.4}, "electronic_permittivity_r2scan": 4.71, "share_of_exact_exchange": 0.212, "orbitals_of_the_edges_r2scan": {"valence": {"O 2s": 0.009, "O 2p": 0.683, "Sn 5p": 0.017, "Pb 6s": 0.29}, "conduction": {"O 2s": 0.151, "O 2p": 0.251, "Sn 5s": 0.536, "Sr 5s": 0.016, "Pb 6s": 0.042}}, "gap_eV": {"r²SCAN": 2.336, "HSE06": 2.986, "dielectric-dependent hybrid": 3.392, "that hybrid with spin–orbit coupling": 3.373}, "structure_before_relaxing_A": {"symbols": ["O", "O", "O", "O", "O", "O", "O", "O", "O", "O", "O", "O", "Sn", "Sn", "Sn", "Sn", "Sr", "Pb", "Sr", "Pb"], "cell": [[5.643, 0.0, 0.0], [0.0, 5.643, 0.0], [0.0, 0.0, 8.203308]], "positions": [[1.269675, 1.551825, -0.205083], [4.091175, 1.269675, 0.205083], [1.551825, 4.373325, -0.205083], [4.373325, 4.091175, 0.205083], [0.28215, 0.0, 2.050827], [2.53935, 2.8215, 2.050827], [1.269675, 1.551825, 4.306737], [4.091175, 1.269675, 3.896571], [1.551825, 4.373325, 4.306737], [4.373325, 4.091175, 3.896571], [-0.28215, 0.0, 6.152481], [3.10365, 2.8215, 6.152481], [0.0, 0.0, 0.0], [2.8215, 2.8215, 0.0], [0.0, 0.0, 4.101654], [2.8215, 2.8215, 4.101654], [2.8215, 0.0, 2.050827], [0.0, 2.8215, 2.050827], [2.8215, 0.0, 6.152481], [0.0, 2.8215, 6.152481]]}, "structure_after_relaxing_A": {"symbols": ["O", "O", "O", "O", "O", "O", "O", "O", "O", "O", "O", "O", "Sn", "Sn", "Sn", "Sn", "Sr", "Pb", "Sr", "Pb"], "cell": [[5.643, 0.0, 0.0], [0.0, 5.643, 0.0], [0.0, 0.0, 8.25855]], "positions": [[1.197929, 1.622933, 7.978097], [3.973208, 1.155487, 0.185172], [1.669792, 4.487513, 8.073378], [4.445071, 4.020067, 0.280453], [0.306639, 0.077676, 2.064638], [2.500229, 2.831061, 2.064638], [1.197929, 1.622933, 4.409728], [3.973208, 1.155487, 3.944103], [1.669792, 4.487513, 4.314447], [4.445071, 4.020067, 3.848822], [5.336361, -0.077676, 6.193913], [3.142771, 2.811939, 6.193913], [0.0, -0.0, -0.0], [2.8215, 2.8215, 0.0], [0.0, -0.0, 4.129275], [2.8215, 2.8215, 4.129275], [2.85455, -0.130983, 2.064638], [0.011729, 2.715049, 2.064638], [2.78845, 0.130983, 6.193913], [-0.011729, 2.927951, 6.193913]]}}, {"material": "KTaO₃", "is_an_ordered_model_of_an_alloy": false, "strains_along_the_cell_vectors_in_the_plane_percent": [0.0, 0.0], "principal_strains_in_the_plane_percent": [0.0, 0.0], "strain_along_the_growth_percent": -0.0, "mean_bonds_A": {"Ta–O": 1.995}, "mean_B_O_B_angles_degrees": {"in the plane": 180.0, "across the plane": 180.0}, "electronic_permittivity_r2scan": 4.91, "share_of_exact_exchange": 0.204, "orbitals_of_the_edges_r2scan": {"valence": {"O 2p": 1.0}, "conduction": {"Ta 5d": 1.0}}, "gap_eV": {"r²SCAN": 2.626, "HSE06": 3.579, "dielectric-dependent hybrid": 3.922, "that hybrid with spin–orbit coupling": 3.775}, "structure_before_relaxing_A": {"symbols": ["O", "O", "O", "O", "O", "O", "O", "O", "O", "O", "O", "O", "Ta", "Ta", "Ta", "Ta", "K", "K", "K", "K"], "cell": [[5.643, 0.0, 0.0], [0.0, 5.643, 0.0], [0.0, 0.0, 7.98]], "positions": [[1.269675, 1.551825, -0.19951], [4.091175, 1.269675, 0.19951], [1.551825, 4.373325, -0.19951], [4.373325, 4.091175, 0.19951], [0.282136, 0.0, 1.995], [2.539364, 2.8215, 1.995], [1.269675, 1.551825, 4.18951], [4.091175, 1.269675, 3.79049], [1.551825, 4.373325, 4.18951], [4.373325, 4.091175, 3.79049], [-0.282136, 0.0, 5.985], [3.103636, 2.8215, 5.985], [0.0, 0.0, 0.0], [2.8215, 2.8215, 0.0], [0.0, 0.0, 3.99], [2.8215, 2.8215, 3.99], [2.8215, 0.0, 1.995], [0.0, 2.8215, 1.995], [2.8215, 0.0, 5.985], [0.0, 2.8215, 5.985]]}, "structure_after_relaxing_A": {"symbols": ["O", "O", "O", "O", "O", "O", "O", "O", "O", "O", "O", "O", "Ta", "Ta", "Ta", "Ta", "K", "K", "K", "K"], "cell": [[5.643, 0.0, 0.0], [0.0, 5.643, 0.0], [0.0, 0.0, 7.979833]], "positions": [[1.410542, 1.410984, 7.979311], [4.232042, 1.410516, 0.000522], [1.410958, 4.232484, 7.979311], [4.232458, 4.232016, 0.000522], [0.000791, -5.2e-05, 1.994958], [2.820709, 2.821448, 1.994958], [1.410542, 1.410984, 3.990439], [4.232042, 1.410516, 3.989395], [1.410958, 4.232484, 3.990439], [4.232458, 4.232016, 3.989395], [5.642209, 5.2e-05, 5.984875], [2.822291, 2.821552, 5.984875], [0.0, -0.0, 0.0], [2.8215, 2.8215, 0.0], [0.0, -0.0, 3.989917], [2.8215, 2.8215, 3.989917], [2.821659, -0.000217, 1.994958], [-0.000159, 2.821283, 1.994958], [2.821341, 0.000217, 5.984875], [0.000159, 2.821717, 5.984875]]}}], "superlattice": {"thicknesses_A": {"KTaO₃": 21.9, "Sr₀.₅Pb₀.₅SnO₃": 26.8}, "atoms_held": [1, 3, 6, 8, 11, 14, 17, 20, 23, 26, 29, 31, 34, 36, 39, 42, 45, 48, 51, 53, 56, 59, 63, 66, 70, 73, 76, 79, 82, 85, 89, 92, 95, 98, 102, 105, 108, 111, 115, 118], "structure_before_relaxing_A": {"symbols": ["O", "O", "O", "O", "O", "O", "O", "O", "O", "O", "O", "O", "O", "O", "O", "O", "O", "O", "O", "O", "O", "O", "O", "O", "O", "O", "O", "O", "O", "O", "O", "O", "O", "Ta", "Ta", "Ta", "Ta", "Ta", "Ta", "Ta", "Ta", "Ta", "Ta", "Ta", "K", "K", "K", "K", "K", "K", "K", "K", "K", "K", "K", "O", "O", "O", "O", "O", "O", "O", "O", "O", "O", "O", "O", "O", "O", "O", "O", "O", "O", "O", "O", "O", "O", "O", "O", "O", "O", "O", "O", "O", "O", "O", "O", "O", "O", "O", "O", "O", "O", "O", "Sn", "Sn", "Sn", "Sn", "Sn", "Sn", "Sn", "Sn", "Sn", "Sn", "Sn", "Sn", "Sn", "Sr", "Sr", "Sr", "Pb", "Pb", "Pb", "Sr", "Sr", "Sr", "Sr", "Pb", "Pb", "Pb"], "cell": [[5.643, 0.0, 0.0], [0.0, 5.643, 0.0], [0.0, 0.0, 48.784828]], "positions": [[1.410542, 1.410984, 48.784306], [1.410542, 1.410984, 7.979311], [1.410542, 1.410984, 15.959144], [4.232042, 1.410516, 7.980355], [4.232042, 1.410516, 15.960188], [1.410958, 4.232484, 48.784306], [1.410958, 4.232484, 7.979311], [1.410958, 4.232484, 15.959144], [4.232458, 4.232016, 7.980355], [4.232458, 4.232016, 15.960188], [0.000791, 5.642948, 1.994958], [0.000791, 5.642948, 9.974791], [0.000791, 5.642948, 17.954624], [2.820709, 2.821448, 1.994958], [2.820709, 2.821448, 9.974791], [2.820709, 2.821448, 17.954624], [1.410542, 1.410984, 3.990439], [1.410542, 1.410984, 11.970272], [1.410542, 1.410984, 19.950105], [4.232042, 1.410516, 3.989395], [4.232042, 1.410516, 11.969228], [4.232042, 1.410516, 19.949061], [1.410958, 4.232484, 3.990439], [1.410958, 4.232484, 11.970272], [1.410958, 4.232484, 19.950105], [4.232458, 4.232016, 3.989395], [4.232458, 4.232016, 11.969228], [4.232458, 4.232016, 19.949061], [5.642209, 5.2e-05, 5.984875], [5.642209, 5.2e-05, 13.964708], [2.822291, 2.821552, 5.984875], [2.822291, 2.821552, 13.964708], [2.822291, 2.821552, 21.944541], [-0.0, -0.0, -0.0], [-0.0, -0.0, 7.979833], [-0.0, -0.0, 15.959666], [2.8215, 2.8215, 7.979833], [2.8215, 2.8215, 15.959666], [-0.0, -0.0, 3.989917], [-0.0, -0.0, 11.96975], [-0.0, -0.0, 19.949583], [2.8215, 2.8215, 3.989917], [2.8215, 2.8215, 11.96975], [2.8215, 2.8215, 19.949583], [2.821659, 5.642783, 1.994958], [2.821659, 5.642783, 9.974791], [2.821659, 5.642783, 17.954624], [5.642841, 2.821283, 1.994958], [5.642841, 2.821283, 9.974791], [5.642841, 2.821283, 17.954624], [2.821341, 0.000217, 5.984875], [2.821341, 0.000217, 13.964708], [0.000159, 2.821717, 5.984875], [0.000159, 2.821717, 13.964708], [0.000159, 2.821717, 21.944541], [1.197929, 1.622933, 23.728725], [1.197929, 1.622933, 31.987275], [1.197929, 1.622933, 40.245825], [3.973208, 1.155487, 24.19435], [3.973208, 1.155487, 32.4529], [3.973208, 1.155487, 40.71145], [3.973208, 1.155487, 0.185172], [1.669792, 4.487513, 23.824006], [1.669792, 4.487513, 32.082556], [1.669792, 4.487513, 40.341106], [4.445071, 4.020067, 24.289631], [4.445071, 4.020067, 32.548181], [4.445071, 4.020067, 40.806731], [4.445071, 4.020067, 0.280453], [0.306639, 0.077676, 26.073816], [0.306639, 0.077676, 34.332366], [0.306639, 0.077676, 42.590916], [2.500229, 2.831061, 26.073816], [2.500229, 2.831061, 34.332366], [2.500229, 2.831061, 42.590916], [1.197929, 1.622933, 28.418906], [1.197929, 1.622933, 36.677456], [1.197929, 1.622933, 44.936006], [3.973208, 1.155487, 27.953281], [3.973208, 1.155487, 36.211831], [3.973208, 1.155487, 44.470381], [1.669792, 4.487513, 28.323625], [1.669792, 4.487513, 36.582175], [1.669792, 4.487513, 44.840725], [4.445071, 4.020067, 27.858], [4.445071, 4.020067, 36.11655], [4.445071, 4.020067, 44.3751], [5.336361, 5.565324, 21.944541], [5.336361, 5.565324, 30.203091], [5.336361, 5.565324, 38.461641], [5.336361, 5.565324, 46.720191], [3.142771, 2.811939, 30.203091], [3.142771, 2.811939, 38.461641], [3.142771, 2.811939, 46.720191], [-0.0, -0.0, 24.009178], [-0.0, -0.0, 32.267728], [-0.0, -0.0, 40.526278], [2.8215, 2.8215, 24.009178], [2.8215, 2.8215, 32.267728], [2.8215, 2.8215, 40.526278], [2.8215, 2.8215, -0.0], [-0.0, -0.0, 28.138453], [-0.0, -0.0, 36.397003], [-0.0, -0.0, 44.655553], [2.8215, 2.8215, 28.138453], [2.8215, 2.8215, 36.397003], [2.8215, 2.8215, 44.655553], [2.85455, 5.512017, 26.073816], [2.85455, 5.512017, 34.332366], [2.85455, 5.512017, 42.590916], [0.011729, 2.715049, 26.073816], [0.011729, 2.715049, 34.332366], [0.011729, 2.715049, 42.590916], [2.78845, 0.130983, 21.944541], [2.78845, 0.130983, 30.203091], [2.78845, 0.130983, 38.461641], [2.78845, 0.130983, 46.720191], [5.631271, 2.927951, 30.203091], [5.631271, 2.927951, 38.461641], [5.631271, 2.927951, 46.720191]]}, "structure_after_relaxing_A": {"symbols": ["O", "O", "O", "O", "O", "O", "O", "O", "O", "O", "O", "O", "O", "O", "O", "O", "O", "O", "O", "O", "O", "O", "O", "O", "O", "O", "O", "O", "O", "O", "O", "O", "O", "Ta", "Ta", "Ta", "Ta", "Ta", "Ta", "Ta", "Ta", "Ta", "Ta", "Ta", "K", "K", "K", "K", "K", "K", "K", "K", "K", "K", "K", "O", "O", "O", "O", "O", "O", "O", "O", "O", "O", "O", "O", "O", "O", "O", "O", "O", "O", "O", "O", "O", "O", "O", "O", "O", "O", "O", "O", "O", "O", "O", "O", "O", "O", "O", "O", "O", "O", "O", "Sn", "Sn", "Sn", "Sn", "Sn", "Sn", "Sn", "Sn", "Sn", "Sn", "Sn", "Sn", "Sn", "Sr", "Sr", "Sr", "Pb", "Pb", "Pb", "Sr", "Sr", "Sr", "Sr", "Pb", "Pb", "Pb"], "cell": [[5.643, 0.0, 0.0], [0.0, 5.643, 0.0], [0.0, 0.0, 48.784828]], "positions": [[1.437666, 1.341967, 48.594337], [1.410542, 1.410984, 7.979311], [1.407655, 1.413235, 15.950531], [4.232042, 1.410516, 7.980355], [4.230529, 1.412957, 15.964856], [1.374736, 4.253708, 48.621162], [1.410958, 4.232484, 7.979311], [1.408575, 4.234005, 15.953507], [4.232458, 4.232016, 7.980355], [4.230392, 4.233549, 15.968373], [0.051407, 5.654277, 1.975838], [0.000791, 5.642948, 9.974791], [0.020037, 5.650154, 17.952909], [2.77413, 2.817487, 2.038494], [2.820709, 2.821448, 9.974791], [2.792157, 2.817664, 17.952152], [1.405715, 1.410599, 4.015795], [1.410542, 1.410984, 11.970272], [1.435651, 1.383074, 20.018716], [4.23729, 1.41016, 3.983517], [4.232042, 1.410516, 11.969228], [4.219959, 1.406483, 19.926057], [1.406751, 4.241213, 4.011055], [1.410958, 4.232484, 11.970272], [1.418248, 4.248285, 19.993646], [4.237578, 4.240379, 3.979512], [4.232458, 4.232016, 11.969228], [4.201923, 4.260771, 19.911497], [5.635552, 0.001204, 5.988586], [5.642209, 5.2e-05, 13.964708], [2.828343, 2.82428, 5.992137], [2.822291, 2.821552, 13.964708], [2.913315, 2.832828, 21.897819], [-0.012973, 0.01021, 0.011228], [0.0, 0.0, 7.979833], [0.001269, 0.003196, 15.955434], [2.8215, 2.8215, 7.979833], [2.819391, 2.82397, 15.954918], [0.006909, 0.005356, 4.006466], [0.0, 0.0, 11.96975], [-0.006657, 0.016537, 19.955243], [2.821216, 2.825742, 3.977807], [2.8215, 2.8215, 11.96975], [2.830444, 2.844228, 19.953517], [2.8247, 5.650804, 1.999323], [2.821659, 5.642783, 9.974791], [2.818394, 5.650668, 17.932986], [5.638658, 2.83329, 1.990626], [5.642841, 2.821283, 9.974791], [5.642966, 2.827729, 17.947046], [2.823882, 0.001803, 5.98683], [2.821341, 0.000217, 13.964708], [-0.000499, 2.823865, 5.986605], [0.000159, 2.821717, 13.964708], [0.000646, 2.849941, 21.989115], [1.248785, 1.567544, 23.852928], [1.197929, 1.622933, 31.987275], [1.194238, 1.626275, 40.270774], [3.992286, 1.146117, 24.067118], [3.973208, 1.155487, 32.4529], [3.96777, 1.151241, 40.700455], [4.292689, 1.422856, -0.032487], [1.676929, 4.471503, 23.875448], [1.669792, 4.487513, 32.082556], [1.670658, 4.489802, 40.357271], [4.415051, 4.044057, 24.208426], [4.445071, 4.020067, 32.548181], [4.443301, 4.021022, 40.798468], [4.215985, 4.311079, -0.006823], [0.248798, 0.086191, 26.078945], [0.306639, 0.077676, 34.332366], [0.269401, 0.081472, 42.592331], [2.544489, 2.813139, 26.076859], [2.500229, 2.831061, 34.332366], [2.530103, 2.821164, 42.593891], [1.179492, 1.642176, 28.380056], [1.197929, 1.622933, 36.677456], [1.142652, 1.667026, 44.861933], [3.954575, 1.13376, 27.977326], [3.973208, 1.155487, 36.211831], [3.942459, 1.106165, 44.542676], [1.686085, 4.501687, 28.29396], [1.669792, 4.487513, 36.582175], [1.709618, 4.516113, 44.797622], [4.474129, 3.992037, 27.888226], [4.445071, 4.020067, 36.11655], [4.494724, 3.962594, 44.483357], [5.523522, 5.614016, 21.899734], [5.348884, 5.561478, 30.204908], [5.336361, 5.565324, 38.461641], [5.477872, 5.586955, 46.733214], [3.134042, 2.812978, 30.204277], [3.142771, 2.811939, 38.461641], [3.054889, 2.829228, 46.707885], [0.02116, -0.017597, 24.012678], [0.0, 0.0, 32.267728], [-0.005692, -0.002218, 40.522001], [2.823041, 2.806323, 24.00903], [2.8215, 2.8215, 32.267728], [2.82761, 2.822544, 40.522703], [2.817824, 2.832146, -0.001881], [-0.004821, -0.003434, 28.140082], [0.0, 0.0, 36.397003], [0.012531, -0.010479, 44.65802], [2.831885, 2.822801, 28.138], [2.8215, 2.8215, 36.397003], [2.812426, 2.80551, 44.657649], [2.853274, 5.536045, 26.045303], [2.85455, 5.512017, 34.332366], [2.851003, 5.51846, 42.588663], [0.059604, 2.702408, 26.04403], [0.011729, 2.715049, 34.332366], [0.0389, 2.700823, 42.598706], [2.816738, 0.050988, 22.012377], [2.787781, 0.128472, 30.198484], [2.78845, 0.130983, 38.461641], [2.825137, 0.03782, 46.759119], [5.625826, 2.929773, 30.186549], [5.631271, 2.927951, 38.461641], [5.573945, 2.882213, 46.72007]]}}, "run_times": ["r²SCAN relaxation of a strained layer in the DFT code, 4 runs (20 atoms): 20 to 58 s each on 16 vCPUs (AMD EPYC, Intel Xeon).", "r²SCAN bands and permittivity of a strained layer in the DFT code, 2 runs (20 atoms): 50 to 161 s each on 16 vCPUs (AMD EPYC).", "r²SCAN, HSE06, dielectric-dependent hybrid and spin–orbit levels of a strained layer in the DFT code, 2 runs (20 atoms): 105 to 199 s each on 16 vCPUs (AMD EPYC, Intel Xeon).", "r²SCAN relaxation of the superlattice (120 atoms): 180 s on 16 vCPUs (AMD EPYC)."]}